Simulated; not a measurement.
{"formula": "ZrCuSi2", "space_group": "P4/nmm", "property": "surface energy and work function", "of": {"face": "(0 0 1)", "terminations": ["2 Cu, with Si at 1.51 Å beneath it as cut", "Si, with Zr at 0.90 Å beneath it as cut"]}, "method": {"name": "r²SCAN on a slab", "program": "dft", "known_error": "In our r²SCAN tests, work functions were 0.2 eV too low on average and up to 0.7 (37 faces of 16 crystals), and five elements' mean surface energies within 21% of measurement; compounds' are untested."}, "notes": ["The surface stress is rough: in our test on one face of a metal, it went from 0.8 to 1.9 N/m with the mesh and the thickness.", "The cut breaks 29.4 Cu–Si (2.38 Å) and 29.4 Zr–Cu (3.04 Å) bonds per nm², for the two new faces together.", "The slab's two sides differ, so its energy and stress are their means, and any pair of numbers is in the order of the terminations.", "The slab is bare and stoichiometric. A learned potential (PET-OMat) chose its cut and starting positions, from which r²SCAN relaxed it, with its middle held. A reconstruction may have been missed, and no other thickness was tried."], "structure": {"origin_choice": 2, "cell": {"a": 3.686, "c": 9.111}, "sites": [["Zr", "2c", 0.25, 0.25, 0.2652], ["Cu", "2a", 0.75, 0.25, 0], ["Si", "2b", 0.75, 0.25, 0.5], ["Si", "2c", 0.25, 0.25, 0.8342]], "relaxed_in": "r²SCAN", "starting_structure": "a calculated one from the Materials Project", "slab": {"atoms": 16, "thickness_A": 18.2, "surface_cell": {"a": 3.69, "b": 3.69, "gamma": 90.0}}}, "values": {"mean_surface_energy_J_per_m2": 2.05, "work_function_eV": [4.59, 4.08], "mean_tensile_surface_stress_averaged_over_directions_N_per_m": 0.7, "outer_atoms_move_out_from_slab_middle_A": [{"Cu": -0.07}, {"Si": -0.47}]}, "ground_state": {"method": "r²SCAN", "program": "dft", "energy_above_hull_meV_per_atom": 23, "magnetic_order": "none"}, "run_times": {"this_property": ["The learned potential PET-OMat, first guess at the structure, which DFT may not use (8 atoms): 9 s on 4 vCPUs (AMD EPYC).", "The learned potential PET-OMat, screening and relaxations of candidate slabs, 4 runs (at most 112 atoms): from 29 s (1 face) to 3.6 min (12 faces) on 16 vCPUs (AMD EPYC), summing to 5.6 min.", "r²SCAN relaxation in a fixed cell, 3 runs (cell with vacuum): from 17 s (16 atoms, 100 k-points, 5 steps) to 66 s (32 atoms, 40 k-points, 6 steps) on 16 vCPUs (AMD EPYC), summing to 2.0 min.", "r²SCAN single point, 2 runs (cell with vacuum): 30 s (24 atoms, 90 k-points) and 39 s (32 atoms, 75 k-points) on 16 vCPUs (AMD EPYC).", "r²SCAN single point, 4 runs: from 23 s (8 atoms, 1,800 k-points) to 70 s (8 atoms, 1,725 k-points) on 4 vCPUs (AMD EPYC), summing to 3.3 min.", "Together these used 2.6 vCPU-hours.", "These runs were for 3 cuts of its faces together."]}}